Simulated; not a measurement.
{"material": "amorphous SiO₂/largely crystalline HfO₂ with an oxide layer of 75% Lu and 25% Sn", "family": "dipole layers between amorphous silica and largely crystalline hafnia", "design": {"dopant": "Sn", "codopant": "Lu", "share": 75}, "added_cations_1e14_per_cm2": {"Lu": 5.44, "Sn": 1.81}, "method": "Learned potentials made this structure. NEP89 quenched the two films, and PET-MAD relaxed them, and then, with every mass set to 25 u, melted the middle of the stack at 5000 K, held it at 3200 K for 4.5 ps, cooled it to 1400 K in 9 ps and then to 100 K, and relaxed it. r²SCAN at 500 eV (PAW, Γ point, dipole correction) then relaxed it for up to 12 steps, towards 0.12 eV/Å. Atoms tagged 0 stayed where the potentials put them, and those tagged 2 moved as one body. The undoped stacks' and crystalline oxides' values were calculated beforehand in the DFT code, with the same PAW files. A threshold shift is the vacuum step of a blank, which is the same stack with a layer of HfO₂, less this stack's.", "check_against_measurements": "This method missed its check: for six elements, differences between mean shifts were 0.32 V off, where 0.25 was allowed and predicting no change gives 0.44. That supports a large change's direction, and not its size. The other quantities are unchecked. No measured shift was compared for Lu. No measured shift was compared for Sn.", "limits": "There is no silicon channel, gate metal or fixed charge, and the layer was put at the interface by hand. The potentials have no explicit long-range electrostatics. PET-MAD's energies favour large dipoles more than r²SCAN's do, so it probably exaggerates differences between layers. The slab's free faces can set its gap. The melt's height is fixed by an assumed volume for each oxide, which the added thickness mostly repeats.", "note": "This is one small glass. Its step scatters from glass to glass by 0.6 to 1.2 V, depending on the layer, so only the mean of many is a prediction. A state's shares are as the DFT code divides it among the atoms, and another division would give other shares.", "zero_of_the_shifts": "The blank only adds HfO₂ to HfO₂, which should shift nothing, yet its vacuum step lies 0.26 ± 0.05 V from that of the stack with no layer, for an unknown cause. So the zero of these shifts is unsure by about that much, and those from the blank were mostly more negative than the measured ones.", "threshold_shift_of_all_cells_V": {"mean": -0.332, "standard_error": 0.072, "cells": 120, "mean_from_the_stack_with_no_layer": -0.061}, "r2SCAN": {"vacuum_step_hafnia_less_silica_eV": -0.064, "slab_gap_eV": 4.211, "highest_filled_state_shares": {"O": 0.95, "Si": 0.0, "Hf": 0.04, "Lu": 0.01, "Sn": 0.0}, "lowest_empty_state_shares": {"O": 0.64, "Si": 0.25, "Hf": 0.03, "Lu": 0.05, "Sn": 0.04}, "threshold_shift_V": -1.353, "largest_force_left_eV_per_angstrom": 0.517, "dopants": {"Lu": {"effective_coordination_number": 4.64, "oxygen_bond_angstrom": 2.184, "share_of_its_oxygens_on_Si": 0.59, "share_of_its_oxygens_on_Hf": 0.45}, "Sn": {"effective_coordination_number": 5.49, "oxygen_bond_angstrom": 2.043, "share_of_its_oxygens_on_Si": 0.33, "share_of_its_oxygens_on_Hf": 0.67}}, "Si_O_Si_bridges": 37, "oxygens_on_one_Si": 21, "O_O_bonds": 0}, "structure_from_the_learned_potentials": {"cell_angstrom": [10.5, 10.5, 29.0], "elements": "O O O O O O Si O O O O O Si Si O O Si O O Si O O Si Si O O O Si O Si Si O O O O O Si O O O Si O O Si Si Si O Si Si Si Si Si O O Si Si O O O O O Si O O Si O O O O O O O Hf O Hf Hf O Hf Hf Hf O Hf O O O O O O O Hf Hf O Hf Hf O O O O Hf O O O Hf O O O O Hf O O O O O Hf O O O Hf Hf Hf O Hf O O O Hf Hf O O O O O O O O O O Hf Hf O O O Hf O O Lu O O Lu Lu O O O Lu O O Lu O O Lu Sn Sn O O O", "tags": "110111010000111101000011111101010110011010100010111110011111100110000001211121212222122121212111212211212112111221112111122221221122122221211122111111111111111111111", "positions_angstrom": [[10.48, 3.389, 10.117], [5.686, 8.06, 10.834], [5.738, 10.232, 6.222], [8.078, 5.124, 12.914], [4.956, 1.663, 10.198], [2.453, 9.539, 13.272], [6.43, 6.566, 7.45], [6.198, 3.025, 12.863], [1.25, 0.537, 7.335], [0.655, 1.933, 5.215], [3.642, 8.702, 6.66], [6.142, 5.999, 8.972], [7.657, 3.575, 13.08], [8.664, 5.87, 11.587], [10.078, 1.174, 8.944], [1.707, 5.639, 16.344], [0.728, 7.141, 7.851], [2.16, 1.986, 9.526], [9.621, 7.134, 5.304], [8.644, 1.46, 8.189], [10.139, 5.967, 7.609], [3.02, 0.403, 5.542], [3.163, 5.327, 11.654], [3.323, 0.001, 12.35], [10.267, 5.986, 11.504], [7.187, 0.421, 14.152], [0.391, 8.493, 11.791], [1.438, 3.121, 10.765], [0.461, 9.756, 5.109], [0.5, 5.543, 15.23], [0.999, 1.764, 8.372], [3.007, 10.447, 10.713], [2.16, 6.698, 7.199], [0.892, 7.314, 9.442], [4.924, 10.126, 12.446], [4.944, 6.432, 6.736], [1.363, 0.512, 5.719], [7.986, 2.485, 9.28], [8.568, 2.719, 11.857], [7.773, 0.113, 7.963], [3.718, 0.899, 9.61], [8.379, 9.39, 5.793], [4.564, 5.985, 15.843], [7.14, 9.61, 6.85], [4.124, 10.233, 6.6], [3.674, 7.267, 7.371], [3.257, 4.6, 13.053], [10.28, 2.947, 6.2], [0.835, 7.164, 11.057], [8.363, 9.974, 13.509], [5.112, 6.804, 9.973], [8.86, 3.354, 10.35], [4.269, 2.455, 18.082], [0.056, 8.493, 7.256], [9.87, 8.713, 5.803], [6.743, 8.233, 12.077], [3.523, 1.475, 13.059], [4.609, 5.697, 11.028], [6.257, 8.015, 13.61], [8.294, 4.849, 10.356], [8.378, 3.048, 14.411], [9.252, 5.818, 6.252], [8.962, 2.128, 6.738], [7.938, 7.267, 11.531], [2.38, 0.223, 19.255], [9.746, 4.379, 5.608], [3.961, 7.389, 8.966], [6.796, 8.162, 7.513], [7.65, 5.815, 6.658], [4.055, 0.388, 8.093], [0.745, 3.134, 7.515], [2.286, 6.682, 11.599], [5.272, 6.669, 22.36], [5.548, 0.84, 16.28], [5.32, 0.703, 18.262], [8.706, 0.37, 18.62], [5.271, 2.785, 23.834], [7.139, 8.018, 19.605], [3.522, 4.081, 23.464], [10.401, 8.291, 19.682], [1.772, 2.786, 23.836], [7.023, 9.332, 23.461], [0.022, 0.302, 22.075], [7.022, 2.831, 21.879], [10.434, 1.591, 18.405], [5.274, 8.037, 23.832], [5.272, 10.477, 23.886], [2.796, 7.467, 17.981], [3.52, 2.83, 21.879], [1.656, 5.606, 18.468], [3.522, 9.331, 23.461], [8.546, 4.165, 19.338], [7.02, 4.081, 23.464], [10.405, 3.089, 19.635], [6.764, 9.73, 18.53], [1.716, 4.089, 19.94], [3.522, 0.303, 22.072], [7.341, 6.989, 17.732], [8.77, 6.667, 22.362], [0.025, 8.082, 21.875], [1.657, 9.428, 19.932], [4.775, 8.569, 15.91], [0.022, 9.329, 23.463], [2.132, 1.54, 20.156], [3.523, 5.554, 22.074], [0.893, 6.891, 14.345], [8.725, 9.386, 20.059], [1.771, 6.667, 22.359], [6.645, 4.066, 16.681], [2.261, 0.458, 17.685], [8.924, 8.63, 14.194], [8.772, 8.036, 23.832], [8.771, 10.478, 23.891], [0.488, 8.792, 13.78], [3.925, 10.028, 19.297], [1.252, 2.516, 12.213], [0.023, 2.829, 21.882], [8.934, 5.638, 17.862], [0.586, 0.368, 16.617], [3.694, 3.343, 19.788], [8.746, 6.85, 20.142], [5.273, 1.418, 22.361], [3.523, 8.08, 21.877], [1.772, 5.227, 23.887], [5.271, 5.227, 23.888], [4.678, 4.199, 16.781], [1.772, 1.417, 22.363], [8.773, 2.786, 23.836], [7.123, 1.808, 18.21], [8.698, 1.715, 20.262], [8.768, 5.227, 23.89], [7.02, 5.553, 22.074], [1.758, 6.855, 20.232], [7.025, 8.082, 21.876], [1.771, 8.036, 23.83], [7.024, 0.305, 22.073], [1.773, 10.477, 23.889], [3.412, 8.066, 19.75], [0.021, 4.081, 23.465], [5.454, 4.299, 19.969], [5.265, 7.339, 20.09], [10.451, 6.883, 18.234], [8.774, 1.419, 22.364], [0.02, 5.554, 22.076], [1.246, 9.233, 15.64], [2.851, 7.497, 15.918], [7.544, 9.721, 12.026], [1.234, 1.648, 15.068], [6.195, 1.205, 11.828], [5.178, 10.104, 14.633], [9.508, 5.609, 15.903], [5.368, 1.637, 20.231], [10.198, 9.553, 18.047], [6.265, 7.115, 15.712], [0.095, 4.345, 18.047], [0.751, 4.167, 14.354], [7.314, 2.048, 16.015], [3.904, 3.103, 15.413], [9.016, 0.808, 16.449], [10.218, 2.239, 13.758], [2.572, 3.0, 14.048], [6.962, 3.045, 19.854], [3.522, 4.867, 18.341], [2.451, 4.312, 10.558], [9.798, 0.22, 13.29]]}, "structure_after_r2SCAN": {"cell_angstrom": [10.5, 10.5, 29.0], "elements": "O O O O O O Si O O O O O Si Si O O Si O O Si O O Si Si O O O Si O Si Si O O O O O Si O O O Si O O Si Si Si O Si Si Si Si Si O O Si Si O O O O O Si O O Si O O O O O O O Hf O Hf Hf O Hf Hf Hf O Hf O O O O O O O Hf Hf O Hf Hf O O O O Hf O O O Hf O O O O Hf O O O O O Hf O O O Hf Hf Hf O Hf O O O Hf Hf O O O O O O O O O O Hf Hf O O O Hf O O Lu O O Lu Lu O O O Lu O O Lu O O Lu Sn Sn O O O", "tags": "110111010000111101000011111101010110011010100010111110011111100110000001211121212222122121212111212211212112111221112111122221221122122221211122111111111111111111111", "positions_angstrom": [[10.556, 3.344, 10.086], [5.802, 8.175, 10.68], [5.738, 10.232, 6.222], [7.94, 5.25, 12.547], [5.01, 1.722, 10.145], [2.509, 9.591, 13.196], [6.43, 6.566, 7.45], [6.247, 3.04, 12.858], [1.25, 0.537, 7.335], [0.655, 1.933, 5.215], [3.642, 8.702, 6.66], [6.142, 5.999, 8.972], [7.689, 3.701, 12.908], [8.744, 5.951, 11.326], [10.074, 1.161, 8.934], [2.18, 5.952, 16.254], [0.728, 7.141, 7.851], [2.192, 1.985, 9.508], [9.621, 7.134, 5.304], [8.644, 1.46, 8.189], [10.139, 5.967, 7.609], [3.02, 0.403, 5.542], [3.23, 5.414, 11.59], [3.474, 0.025, 12.343], [10.352, 5.988, 11.485], [7.282, 0.674, 13.979], [0.4, 8.523, 11.812], [1.506, 3.162, 10.777], [0.461, 9.756, 5.109], [0.878, 5.747, 15.245], [0.999, 1.764, 8.372], [3.126, 10.469, 10.718], [2.16, 6.698, 7.199], [0.884, 7.358, 9.432], [5.082, 10.202, 12.505], [4.944, 6.432, 6.736], [1.363, 0.512, 5.719], [7.994, 2.538, 9.203], [8.497, 2.799, 11.69], [7.773, 0.113, 7.963], [3.763, 0.94, 9.601], [8.379, 9.39, 5.793], [4.935, 6.391, 15.654], [7.14, 9.61, 6.85], [4.124, 10.233, 6.6], [3.674, 7.267, 7.371], [3.382, 4.743, 13.007], [10.28, 2.947, 6.2], [0.872, 7.213, 11.054], [8.441, 10.148, 13.438], [5.159, 6.878, 9.946], [8.926, 3.406, 10.232], [4.688, 2.846, 18.036], [0.056, 8.493, 7.256], [9.87, 8.713, 5.803], [6.97, 8.261, 11.838], [3.674, 1.518, 13.06], [4.689, 5.796, 11.026], [6.571, 7.754, 13.278], [8.494, 4.934, 10.065], [8.558, 3.395, 14.211], [9.252, 5.818, 6.252], [8.962, 2.128, 6.738], [8.15, 7.401, 11.092], [2.858, 0.67, 19.146], [9.746, 4.379, 5.608], [3.961, 7.389, 8.966], [6.796, 8.162, 7.513], [7.65, 5.815, 6.658], [4.055, 0.388, 8.093], [0.745, 3.134, 7.515], [2.35, 6.759, 11.526], [5.836, 7.112, 22.298], [6.12, 1.212, 16.373], [5.858, 1.183, 18.318], [9.173, 0.77, 18.742], [5.835, 3.228, 23.772], [7.657, 8.433, 19.538], [4.085, 4.524, 23.402], [10.925, 8.711, 19.643], [2.336, 3.229, 23.774], [7.587, 9.775, 23.399], [0.586, 0.745, 22.013], [7.585, 3.274, 21.817], [10.831, 1.981, 18.249], [5.838, 8.48, 23.769], [5.835, 10.92, 23.824], [3.374, 7.913, 17.85], [4.084, 3.273, 21.817], [2.217, 6.035, 18.406], [4.086, 9.775, 23.399], [9.123, 4.601, 19.333], [7.583, 4.524, 23.401], [11.025, 3.455, 19.556], [7.284, 10.188, 18.572], [2.308, 4.541, 19.893], [4.086, 0.746, 22.01], [7.868, 7.421, 17.733], [9.334, 7.11, 22.299], [0.589, 8.525, 21.813], [2.156, 9.864, 19.818], [5.052, 9.097, 15.446], [0.586, 9.772, 23.4], [2.55, 1.981, 20.051], [4.087, 5.997, 22.012], [1.094, 7.066, 14.274], [9.267, 9.836, 20.124], [2.335, 7.11, 22.297], [6.843, 4.364, 16.496], [2.665, 0.841, 17.576], [8.937, 8.85, 14.267], [9.336, 8.479, 23.77], [9.335, 10.921, 23.828], [0.582, 8.941, 13.774], [4.405, 10.512, 19.206], [1.382, 2.638, 12.257], [0.587, 3.272, 21.819], [9.478, 6.131, 17.927], [0.975, 0.642, 16.546], [4.269, 3.839, 19.721], [9.317, 7.288, 20.066], [5.837, 1.861, 22.299], [4.087, 8.524, 21.815], [2.335, 5.67, 23.824], [5.835, 5.67, 23.826], [4.927, 4.547, 16.511], [2.336, 1.86, 22.301], [9.337, 3.23, 23.774], [7.708, 2.276, 18.191], [9.283, 2.171, 20.241], [9.332, 5.67, 23.828], [7.584, 5.996, 22.012], [2.333, 7.303, 20.154], [7.589, 8.525, 21.814], [2.335, 8.479, 23.768], [7.588, 0.748, 22.011], [2.337, 10.92, 23.827], [3.94, 8.512, 19.644], [0.585, 4.524, 23.403], [6.007, 4.784, 19.953], [5.791, 7.811, 20.02], [11.045, 7.342, 18.165], [9.338, 1.862, 22.302], [0.583, 5.997, 22.014], [1.438, 9.436, 15.594], [3.216, 7.9, 15.737], [7.686, 9.785, 11.937], [1.65, 1.74, 14.96], [6.358, 1.266, 11.717], [5.12, 11.046, 14.682], [9.928, 5.874, 15.982], [5.935, 2.13, 20.186], [10.523, 9.94, 17.985], [6.586, 7.626, 15.374], [0.65, 4.777, 18.068], [1.033, 4.289, 14.501], [7.735, 2.506, 15.99], [4.257, 3.153, 15.258], [9.589, 1.359, 15.981], [10.358, 2.293, 13.992], [2.761, 3.146, 13.983], [7.524, 3.556, 19.819], [4.08, 5.297, 18.22], [2.526, 4.353, 10.523], [9.89, 0.362, 13.201]]}, "run_times": ["melt and quench of 2 cells with the learned potential PET-MAD, 64 runs (165 atoms): 3,863 to 7,156 s each on 4 vCPUs (AMD EPYC).", "r²SCAN relaxation, 128 runs (165 atoms): 141 to 1,082 s each on 16 vCPUs (AMD EPYC, Intel Xeon).", "HSE06 single point, 4 runs (165 atoms): 471 to 678 s each on 16 vCPUs (AMD EPYC)."]}